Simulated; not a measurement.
{"formula": "PtS2", "space_group": "Pbca", "property": "electric field gradients and quadrupole couplings", "method": {"name": "r²SCAN+rVV10", "program": "dft", "known_error": "In our tests on 74 crystals, 83 quadrupole couplings of various elements lay typically 10% from the measured ones, and within 25% four times in five, though small ones can be far off."}, "notes": ["The gradients are for atoms at rest. Vzz is the tensor's principal value of largest size. A coupling is the size of eQVzz/h, for the isotope's tabulated quadrupole moment Q (Stone, IAEA, INDC(NDS)-0833, 2021).", "Spin–orbit coupling is left out, which can move the gradients at and beside Pt. In our tests it moved some heavy elements' by next to nothing, and Bi's in Bi₂Se₃ by over half.", "The remaining notes are on the crystal's structure and ground state.", "The gap in r²SCAN+rVV10 is typically 20 to 30% too narrow, by our tests."], "structure": {"cell": {"a": 5.435, "b": 5.52, "c": 7.985}, "sites": [["Pt", "4a", 0, 0, 0], ["S", "8c", 0.1072, 0.113, 0.4206]], "relaxed_in": "r²SCAN+rVV10", "starting_structure": "a calculated one from the Alexandria database"}, "values": {"sites": {"Pt": {"Vzz_1e21_V_per_m2": null}, "S": {"Vzz_1e21_V_per_m2": 17.9, "asymmetry": 0.74, "Vzz_axis": "towards a neighbouring S", "isotope": "33S", "quadrupole_coupling_size_MHz": 30.0, "highest_NQR_line_MHz": 16.3}}}, "ground_state": {"method": "r²SCAN+rVV10", "program": "dft", "energy_above_hull_meV_per_atom": 76, "magnetic_order": "none"}, "notes_on_the_results": {"notes": ["In 10²¹ V/m², Vzz comes out as +10.8 (asymmetry 0.25) at Pt. That isn't given as a value, since it's what is left of large parts that cancel, on which our codes have disagreed.", "By Löwdin's projections, S's p orbital along the axis of Vzz holds 1.09 electrons, and the two across it 1.58 each on average. These counts move charge from anions to cations, so they compare only between sites with like neighbours, and to about 0.03 electron. In our tests such counts followed large changes of a gradient, but not always those of about 10%.", "The remaining notes are on the crystal's structure and ground state.", "The crystal lies 76 meV per atom above another structure of this formula, a measured one (COD 1541044) in space group P-3m1."]}, "run_times": {"this_property": ["r²SCAN+rVV10 single point with electric field gradients (12 atoms, 150 k-points): 15 s on 4 vCPUs (AMD EPYC).", "r²SCAN+rVV10 single point (12 atoms, 150 k-points): 18 s on 4 vCPUs (AMD EPYC).", "Together these used 2.2 vCPU-minutes."]}}